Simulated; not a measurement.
{"material": "amorphous SiO₂/largely crystalline HfO₂ with an oxide layer of 75% Ag and 25% Mo", "family": "dipole layers between amorphous silica and largely crystalline hafnia", "design": {"dopant": "Mo", "codopant": "Ag", "share": 75}, "added_cations_1e14_per_cm2": {"Ag": 5.44, "Mo": 1.81}, "method": "Learned potentials made this structure. NEP89 quenched the two films, and PET-MAD relaxed them, and then, with every mass set to 25 u, melted the middle of the stack at 5000 K, held it at 3200 K for 4.5 ps, cooled it to 1400 K in 9 ps and then to 100 K, and relaxed it. r²SCAN at 500 eV (PAW, Γ point, dipole correction) then relaxed it for up to 12 steps, towards 0.12 eV/Å. Atoms tagged 0 stayed where the potentials put them, and those tagged 2 moved as one body. The undoped stacks' and crystalline oxides' values were calculated beforehand in the DFT code, with the same PAW files. A threshold shift is the vacuum step of a blank, which is the same stack with a layer of HfO₂, less this stack's.", "check_against_measurements": "This method missed its check: for six elements, differences between mean shifts were 0.32 V off, where 0.25 was allowed and predicting no change gives 0.44. That supports a large change's direction, and not its size. The other quantities are unchecked. No measured shift was compared for Ag. No measured shift was compared for Mo.", "limits": "There is no silicon channel, gate metal or fixed charge, and the layer was put at the interface by hand. The potentials have no explicit long-range electrostatics. PET-MAD's energies favour large dipoles more than r²SCAN's do, so it probably exaggerates differences between layers. The slab's free faces can set its gap. The melt's height is fixed by an assumed volume for each oxide, which the added thickness mostly repeats.", "note": "This is one small glass. Its step scatters from glass to glass by 0.6 to 1.2 V, depending on the layer, so only the mean of many is a prediction. A state's shares are as the DFT code divides it among the atoms, and another division would give other shares.", "zero_of_the_shifts": "The blank only adds HfO₂ to HfO₂, which should shift nothing, yet its vacuum step lies 0.26 ± 0.05 V from that of the stack with no layer, for an unknown cause. So the zero of these shifts is unsure by about that much, and those from the blank were mostly more negative than the measured ones.", "threshold_shift_of_all_cells_V": {"mean": -0.892, "standard_error": 0.084, "cells": 124, "mean_from_the_stack_with_no_layer": -0.617}, "r2SCAN": {"vacuum_step_hafnia_less_silica_eV": -1.168, "slab_gap_eV": 2.177, "highest_filled_state_shares": {"Si": 0.0, "O": 0.48, "Hf": 0.03, "Ag": 0.48, "Mo": 0.01}, "lowest_empty_state_shares": {"Si": 0.01, "O": 0.36, "Hf": 0.02, "Ag": 0.05, "Mo": 0.56}, "threshold_shift_V": -1.233, "largest_force_left_eV_per_angstrom": 0.101, "dopants": {"Ag": {"effective_coordination_number": 4.25, "oxygen_bond_angstrom": 2.457, "share_of_its_oxygens_on_Si": 0.33, "share_of_its_oxygens_on_Hf": 0.71}, "Mo": {"effective_coordination_number": 4.37, "oxygen_bond_angstrom": 1.83, "share_of_its_oxygens_on_Si": 0.36, "share_of_its_oxygens_on_Hf": 0.55}}, "Si_O_Si_bridges": 44, "oxygens_on_one_Si": 8, "O_O_bonds": 0}, "structure_from_the_learned_potentials": {"cell_angstrom": [10.5, 10.5, 29.0], "elements": "Si O O O O O Si Si Si O O Si O O O O Si O Si O O Si Si O O O Si O O Si O O Si Si O Si O Si O O Si Si Si O O O O O Si O O O O O O O O O Si O O O Si O Si O Si O O O Si O Hf Hf Hf O O O O O O O O O O O O Hf Hf Hf O O Hf Hf Hf O Hf Hf O Hf Hf O O O O O Hf O O O Hf Hf O Hf O O O Hf O Hf O O O O O O O O Hf O O O O O O Hf Hf Hf O Hf O O O O O Ag Mo Ag O Mo Ag O O Ag Ag O O O Ag O O", "tags": "11100010111010010101100000010100011110001100100101010010101101101001010122221122211221111112112221212121112211112111221221111222221221212221112211111111111111111", "positions_angstrom": [[9.305, 4.954, 11.546], [8.985, 5.371, 10.015], [5.061, 0.845, 10.44], [1.648, 9.165, 5.738], [3.771, 7.743, 5.36], [7.476, 1.032, 6.001], [6.577, 3.996, 12.5], [8.667, 5.42, 8.415], [3.383, 7.607, 14.153], [1.066, 0.004, 12.858], [6.09, 5.511, 12.9], [5.131, 8.196, 6.148], [1.721, 6.11, 11.244], [7.151, 5.95, 8.295], [3.136, 3.356, 7.304], [2.345, 6.59, 14.919], [9.757, 3.975, 6.392], [8.132, 3.997, 12.105], [4.71, 3.02, 7.276], [5.666, 3.581, 11.22], [1.944, 4.195, 9.557], [0.182, 9.459, 6.354], [2.316, 7.725, 6.057], [6.136, 0.165, 8.024], [9.752, 8.157, 6.017], [8.655, 4.036, 7.581], [6.038, 0.501, 6.464], [1.175, 8.626, 11.045], [9.465, 2.635, 5.587], [1.714, 4.498, 11.155], [4.958, 1.707, 6.338], [1.26, 6.576, 5.638], [10.224, 6.617, 6.202], [2.376, 7.563, 11.195], [2.718, 8.94, 14.845], [5.736, 2.358, 10.207], [6.838, 8.136, 12.502], [5.891, 5.716, 7.306], [1.317, 1.88, 8.605], [0.708, 3.971, 7.109], [6.414, 0.268, 9.602], [6.356, 6.989, 13.548], [0.189, 0.71, 8.764], [9.818, 6.382, 7.774], [7.115, 0.326, 12.626], [0.458, 9.828, 7.93], [9.933, 0.17, 5.639], [7.213, 1.696, 9.903], [9.016, 1.282, 6.355], [2.716, 3.758, 12.153], [6.062, 6.858, 6.132], [0.116, 0.411, 10.352], [9.345, 1.273, 7.976], [4.539, 5.926, 8.197], [3.491, 7.658, 10.015], [2.402, 7.455, 7.667], [9.211, 9.358, 11.881], [9.585, 5.311, 5.464], [0.253, 9.848, 11.622], [0.175, 4.103, 11.574], [4.741, 8.423, 7.718], [3.211, 7.754, 12.563], [9.223, 6.836, 14.112], [5.104, 2.772, 8.82], [7.591, 9.452, 11.876], [5.697, 9.625, 5.641], [1.774, 3.389, 8.174], [9.388, 6.197, 12.621], [5.662, 4.224, 6.706], [4.995, 7.392, 14.371], [3.788, 7.325, 8.474], [7.095, 9.504, 10.312], [4.446, 4.396, 23.2], [7.946, 9.648, 23.218], [6.196, 1.731, 22.103], [7.946, 0.616, 21.825], [2.691, 7.486, 19.925], [6.311, 2.85, 13.606], [6.198, 8.354, 23.587], [4.447, 3.143, 21.615], [7.95, 8.397, 21.632], [0.656, 10.197, 15.743], [4.716, 7.451, 17.662], [6.194, 5.543, 23.632], [6.193, 0.297, 23.639], [4.22, 2.529, 17.996], [5.616, 4.607, 19.095], [4.452, 8.344, 19.451], [0.858, 8.145, 15.652], [6.087, 5.982, 17.751], [6.74, 1.998, 19.159], [4.446, 0.615, 21.818], [10.337, 1.693, 16.231], [0.758, 3.178, 19.464], [4.446, 9.65, 23.215], [0.946, 0.617, 21.818], [0.946, 4.397, 23.205], [8.302, 0.714, 19.119], [4.448, 8.395, 21.631], [6.159, 2.991, 17.499], [7.944, 4.395, 23.203], [3.621, 0.782, 13.505], [2.696, 0.3, 23.636], [1.114, 2.043, 17.781], [3.191, 0.643, 16.144], [9.552, 9.502, 19.387], [2.698, 6.986, 22.112], [9.692, 3.104, 23.578], [9.748, 7.048, 20.044], [0.491, 7.465, 17.478], [3.977, 3.638, 19.63], [0.793, 8.295, 19.374], [9.699, 8.356, 23.588], [9.387, 5.266, 17.149], [10.158, 4.603, 18.774], [7.015, 9.643, 18.92], [7.947, 5.871, 21.82], [9.695, 1.734, 22.107], [2.358, 4.549, 19.189], [9.698, 6.987, 22.113], [2.698, 5.544, 23.633], [4.35, 10.187, 18.856], [7.968, 6.962, 17.718], [6.166, 7.197, 19.922], [2.643, 1.967, 19.988], [2.697, 3.104, 23.57], [0.941, 3.144, 21.621], [9.697, 0.299, 23.64], [2.696, 1.733, 22.101], [7.946, 3.144, 21.618], [6.826, 10.009, 15.051], [9.696, 5.544, 23.633], [0.948, 5.868, 21.819], [10.066, 6.128, 15.315], [0.946, 8.394, 21.631], [8.064, 8.056, 19.503], [0.946, 9.65, 23.214], [6.197, 6.986, 22.111], [6.195, 3.102, 23.572], [2.861, 0.836, 18.207], [5.181, 4.72, 16.483], [10.023, 3.637, 16.133], [4.447, 5.869, 21.814], [2.696, 8.356, 23.585], [6.273, 1.827, 15.893], [2.487, 1.589, 11.473], [7.109, 1.13, 14.386], [4.034, 3.716, 14.074], [9.886, 8.303, 14.279], [2.291, 0.495, 14.561], [1.353, 4.424, 14.681], [8.804, 0.99, 17.266], [7.599, 4.437, 17.282], [5.244, 9.566, 16.621], [3.014, 5.329, 16.996], [1.696, 9.816, 18.548], [9.77, 1.856, 20.008], [1.384, 2.052, 14.72], [8.27, 9.052, 16.556], [8.788, 1.463, 14.601], [7.633, 6.818, 14.559]]}, "structure_after_r2SCAN": {"cell_angstrom": [10.5, 10.5, 29.0], "elements": "Si O O O O O Si Si Si O O Si O O O O Si O Si O O Si Si O O O Si O O Si O O Si Si O Si O Si O O Si Si Si O O O O O Si O O O O O O O O O Si O O O Si O Si O Si O O O Si O Hf Hf Hf O O O O O O O O O O O O Hf Hf Hf O O Hf Hf Hf O Hf Hf O Hf Hf O O O O O Hf O O O Hf Hf O Hf O O O Hf O Hf O O O O O O O O Hf O O O O O O Hf Hf Hf O Hf O O O O O Ag Mo Ag O Mo Ag O O Ag Ag O O O Ag O O", "tags": "11100010111010010101100000010100011110001100100101010010101101101001010122221122211221111112112221212121112211112111221221111222221221212221112211111111111111111", "positions_angstrom": [[9.337, 4.883, 11.508], [9.009, 5.301, 9.987], [5.095, 0.81, 10.406], [1.648, 9.165, 5.738], [3.771, 7.743, 5.36], [7.476, 1.032, 6.001], [6.625, 3.892, 12.479], [8.667, 5.42, 8.415], [3.423, 7.555, 14.077], [1.083, -0.193, 12.801], [6.108, 5.398, 12.858], [5.131, 8.196, 6.148], [1.817, 6.046, 11.292], [7.151, 5.95, 8.295], [3.136, 3.356, 7.304], [2.36, 6.514, 14.761], [9.757, 3.975, 6.392], [8.182, 3.921, 12.083], [4.71, 3.02, 7.276], [5.715, 3.525, 11.185], [1.976, 4.174, 9.563], [0.182, 9.459, 6.354], [2.316, 7.725, 6.057], [6.136, 0.165, 8.024], [9.752, 8.157, 6.017], [8.655, 4.036, 7.581], [6.038, 0.501, 6.464], [1.145, 8.518, 10.938], [9.465, 2.635, 5.587], [1.771, 4.44, 11.172], [4.958, 1.707, 6.338], [1.26, 6.576, 5.638], [10.224, 6.617, 6.202], [2.392, 7.527, 11.171], [2.788, 8.864, 14.812], [5.792, 2.32, 10.165], [6.853, 7.992, 12.364], [5.891, 5.716, 7.306], [1.317, 1.88, 8.605], [0.708, 3.971, 7.109], [6.446, 0.213, 9.584], [6.378, 6.888, 13.456], [0.189, 0.71, 8.764], [9.818, 6.382, 7.774], [7.058, 0.193, 12.449], [0.458, 9.828, 7.93], [9.933, 0.17, 5.639], [7.252, 1.637, 9.874], [9.016, 1.282, 6.355], [2.767, 3.678, 12.162], [6.062, 6.858, 6.132], [0.121, 0.37, 10.337], [9.345, 1.273, 7.976], [4.539, 5.926, 8.197], [3.511, 7.649, 10.006], [2.402, 7.455, 7.667], [9.212, 9.252, 11.796], [9.585, 5.311, 5.464], [0.256, 9.747, 11.544], [0.223, 4.064, 11.571], [4.741, 8.423, 7.718], [3.242, 7.812, 12.504], [9.234, 6.74, 14.01], [5.104, 2.772, 8.82], [7.598, 9.316, 11.762], [5.697, 9.625, 5.641], [1.774, 3.389, 8.174], [9.387, 6.182, 12.496], [5.662, 4.224, 6.706], [5.029, 7.302, 14.28], [3.788, 7.325, 8.474], [7.114, 9.397, 10.193], [4.384, 4.169, 22.924], [7.884, 9.422, 22.942], [6.134, 1.505, 21.828], [7.884, 0.39, 21.55], [2.611, 7.223, 19.68], [6.374, 2.711, 13.533], [6.135, 8.127, 23.312], [4.385, 2.916, 21.339], [7.888, 8.171, 21.357], [0.68, 10.085, 15.584], [4.6, 7.169, 17.398], [6.132, 5.316, 23.357], [6.13, 0.07, 23.364], [4.204, 2.315, 17.77], [5.553, 4.413, 18.757], [4.35, 8.079, 19.168], [0.917, 8.044, 15.529], [6.016, 5.751, 17.37], [6.686, 1.738, 18.957], [4.384, 0.389, 21.542], [10.328, 1.523, 15.972], [0.706, 2.958, 19.199], [4.383, 9.423, 22.939], [0.883, 0.39, 21.543], [0.884, 4.17, 22.93], [8.285, 0.489, 18.861], [4.386, 8.168, 21.356], [6.146, 2.736, 17.298], [7.882, 4.169, 22.928], [3.65, 0.626, 13.292], [2.634, 0.073, 23.36], [1.096, 1.83, 17.541], [3.202, 0.588, 15.931], [9.508, 9.295, 19.189], [2.635, 6.759, 21.837], [9.63, 2.877, 23.303], [9.679, 6.823, 19.76], [0.458, 7.26, 17.278], [3.928, 3.442, 19.368], [0.737, 8.094, 19.151], [9.637, 8.129, 23.313], [9.325, 5.043, 16.916], [10.058, 4.358, 18.547], [7.049, 9.393, 18.448], [7.884, 5.644, 21.544], [9.633, 1.508, 21.832], [2.307, 4.335, 18.915], [9.635, 6.76, 21.838], [2.636, 5.318, 23.357], [4.328, 9.948, 18.62], [7.905, 6.698, 17.465], [6.097, 7.023, 19.659], [2.601, 1.76, 19.724], [2.635, 2.877, 23.295], [0.879, 2.917, 21.346], [9.635, 0.072, 23.364], [2.634, 1.506, 21.826], [7.883, 2.917, 21.342], [6.946, 9.802, 14.84], [9.634, 5.317, 23.358], [0.885, 5.642, 21.543], [10.078, 5.944, 15.131], [0.884, 8.168, 21.356], [7.996, 7.816, 19.221], [0.884, 9.424, 22.938], [6.134, 6.76, 21.836], [6.133, 2.875, 23.297], [2.834, 0.624, 17.958], [5.092, 4.49, 16.119], [10.031, 3.469, 15.894], [4.385, 5.642, 21.539], [2.634, 8.13, 23.31], [6.22, 1.523, 15.74], [2.942, 1.554, 11.298], [7.118, 0.949, 14.214], [4.038, 3.856, 14.206], [9.882, 8.207, 14.219], [2.315, 0.382, 14.356], [1.282, 4.284, 14.412], [8.788, 0.877, 17.043], [7.531, 4.191, 16.949], [5.45, 9.526, 16.574], [2.837, 5.194, 16.793], [1.708, 9.549, 18.259], [9.732, 1.631, 19.742], [1.377, 1.915, 14.476], [8.466, 8.885, 16.308], [8.804, 1.318, 14.373], [7.648, 6.722, 14.467]]}, "run_times": ["melt and quench of 2 cells with the learned potential PET-MAD, 64 runs (161 atoms): 1,907 to 6,423 s each on 4 vCPUs (AMD EPYC, Intel Xeon).", "r²SCAN relaxation, 124 runs (161 atoms): 119 to 1,151 s each on 16 vCPUs (AMD EPYC, Intel Xeon).", "HSE06 single point, 4 runs (161 atoms): 482 to 932 s each on 16 vCPUs (AMD EPYC, Intel Xeon)."]}